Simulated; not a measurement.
{"formula": "Rb2ZnBr4", "space_group": "Pnma", "property": "electric field gradients and quadrupole couplings", "method": {"name": "r²SCAN+rVV10", "program": "dft", "known_error": "In our tests on 74 crystals, 83 quadrupole couplings of various elements lay typically 10% from the measured ones, and within 25% four times in five, though small ones can be far off."}, "notes": ["The gradients are for atoms at rest. Vzz is the tensor's principal value of largest size. A coupling is the size of eQVzz/h, for the isotope's tabulated quadrupole moment Q (Stone, IAEA, INDC(NDS)-0833, 2021). A site's number counts its element's sites in the structure's order.", "The remaining notes are on the crystal's structure and ground state.", "The gap of a halide in r²SCAN+rVV10 is typically 25 to 35% too narrow, by our tests."], "caution": "Some of these results are doubtful; see the notes after them.", "structure": {"cell": {"a": 9.661, "b": 7.488, "c": 13.178}, "sites": [["Rb", "4c", 0.0207, 0.25, 0.1707], ["Rb", "4c", 0.3778, 0.25, 0.9163], ["Zn", "4c", 0.2741, 0.25, 0.5763], ["Br", "4c", 0.0205, 0.25, 0.9082], ["Br", "4c", 0.1849, 0.25, 0.4055], ["Br", "8d", 0.1746, 0.5079, 0.6548]], "relaxed_in": "r²SCAN+rVV10", "starting_structure": "a calculated one from the Materials Project"}, "values": {"sites": {"Rb1": {"Vzz_1e21_V_per_m2": -2.31, "asymmetry": 0.87, "isotope": "87Rb", "quadrupole_coupling_size_MHz": 7.45, "highest_NQR_line_MHz": 4.18}, "Rb2": {"Vzz_1e21_V_per_m2": 1.4, "asymmetry": 0.64, "isotope": "87Rb", "quadrupole_coupling_size_MHz": 4.53, "highest_NQR_line_MHz": 2.42}, "Zn": {"Vzz_1e21_V_per_m2": 0.76, "asymmetry": 0.84, "isotope": "67Zn", "quadrupole_coupling_size_MHz": 2.25, "highest_NQR_line_MHz": 0.612}, "Br1": {"Vzz_1e21_V_per_m2": 23.2, "asymmetry": 0.02, "Vzz_axis": "towards a neighbouring Zn", "isotope": "79Br", "quadrupole_coupling_size_MHz": 173, "highest_NQR_line_MHz": 86.5}, "Br2": {"Vzz_1e21_V_per_m2": 20.6, "asymmetry": 0.08, "Vzz_axis": "towards a neighbouring Zn", "isotope": "79Br", "quadrupole_coupling_size_MHz": 154, "highest_NQR_line_MHz": 77.1}, "Br3": {"Vzz_1e21_V_per_m2": 20.2, "asymmetry": 0.11, "Vzz_axis": "towards a neighbouring Zn", "isotope": "79Br", "quadrupole_coupling_size_MHz": 151, "highest_NQR_line_MHz": 75.5}}}, "ground_state": {"method": "r²SCAN+rVV10", "program": "dft", "energy_above_hull_meV_per_atom": 0, "magnetic_order": "none"}, "notes_on_the_results": {"notes": ["By Löwdin's projections, Br1's p orbital along the axis of Vzz holds 1.79 electrons, and the two across it 1.95 each on average; Br2's p orbital along the axis of Vzz holds 1.80 electrons, and the two across it 1.95 each on average; Br3's p orbital along the axis of Vzz holds 1.80 electrons, and the two across it 1.95 each on average. These counts move charge from anions to cations, so they compare only between sites with like neighbours, and to about 0.03 electron. In our tests an imbalance of under 0.2 electron followed the gradient poorly.", "Where the asymmetry is near 1, Vzz's sign and axis say little."]}, "run_times": {"this_property": ["r²SCAN+rVV10 single point with electric field gradients (28 atoms, 54 k-points): 21 s on 16 vCPUs (Intel Xeon).", "r²SCAN+rVV10 single point (28 atoms, 54 k-points): 37 s on 16 vCPUs (Intel Xeon).", "Together these used 15 vCPU-minutes."]}}